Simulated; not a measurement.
{"formula": "HoTl3", "space_group": "Pm-3m", "property": "relaxed structure and formation energy", "method": {"name": "r²SCAN", "program": "our DFT code", "known_error": "On compounds of trivalent lanthanides with 4f in the core in our tests, it missed measured volumes by 1.5% and five formation enthalpies by 0.1 eV per atom on average. Its competing phases and elements may have used one too. Put on one zero, their energies agreed within 0.13 meV per atom in nine of ten, but about one magnetic run in fifty ended in another state."}, "notes": ["A learned potential took the relaxation's first steps, and DFT finished it. No distortion of lower symmetry was looked for, except any that an order of spins or orbitals brings, so the crystal may be unstable against one.", "The values with spin–orbit coupling rest on a further run, with no atom moved. All the others leave it out. In our tests on six compounds, our DFT code and VASP differed by 0.01 eV per atom on average in the coupling's effect on the formation energy. The coupling's change in the states at the Fermi level is from a coarse mesh of k-points, which in our tests left it up to 0.06 per eV per atom off.", "The hull is built from a list of measured and predicted phases of these elements, in the same method. Most of those were relaxed by a learned potential and then loosely by DFT, which in a few left the potential's cell as it was.", "The states at the Fermi level are averaged over about 0.1 eV.", "Ho is calculated as trivalent, with its 4f electrons held in the core, so their moment and levels are left out. Its PAW file is pslibrary's, regenerated with an added f projector that was set by agreement with VASP.", "Its values with spin–orbit coupling are our DFT code's without it, plus the changes that VASP finds in r²SCAN, since our DFT code can't add it with our PAW files that hold 4f electrons in the core."], "caution": "Some of these results are doubtful; see the notes after them.", "structure": {"cell": {"a": 4.709}, "sites": [["Ho", "1a", 0, 0, 0], ["Tl", "3c", 0, 0.5, 0.5]], "relaxed_in": "r²SCAN", "before_relaxation": {"source": "a measured one from the Crystallography Open Database", "space_group": "Pm-3m", "cell": {"a": 4.666}, "sites": [["Ho", "1a", 0, 0, 0], ["Tl", "3c", 0, 0.5, 0.5]]}}, "values": {"formation_energy_eV_per_atom": -0.272, "energy_above_hull_meV_per_atom": 0, "band_gap_eV": 0.0, "states_at_fermi_level_per_eV_per_atom": 0.47, "unenhanced_sommerfeld_coefficient_mJ_per_K2_per_mol_of_atoms": 1.1, "density_g_per_cm3": 12.37, "volume_Å3_per_atom": 26.11, "magnetic_order_without_4f_moments": "none", "formation_energy_with_spin_orbit_eV_per_atom": -0.303, "band_gap_with_spin_orbit_eV": 0.0, "states_at_fermi_level_with_spin_orbit_per_eV_per_atom": 0.54, "dimensions_of_bonding": 3, "is_polar": false, "nearest_neighbours_Å": {"Ho–Tl": 3.33}, "neighbours": {"Ho": "12 Tl at 3.33 Å [cuboctahedron]", "Tl": "4 Ho at 3.33 Å and 8 Tl at 3.33 Å [cuboctahedron]"}, "lowest_mixture_of_other_formulas": [{"formula": "HoTl2", "space_group": "Cmmm", "share_of_atoms": 0.75, "formation_energy_eV_per_atom": -0.343, "structure_is_from": "OQMD"}, {"formula": "Tl", "share_of_atoms": 0.25}], "energy_above_that_mixture_meV_per_atom": -15}, "measured": ["Measured at an unlisted temperature: a = 4.666 Å (Palenzona, Journal of the Less-Common Metals 10, 290, 1966; COD 1522648). The relaxed volume is 2.8% larger.", "Measured: volume 25.40 Å³/atom (diffraction)."], "notes_on_the_results": {"notes": ["The formation energy is relative to hcp Ho (with weak ferromagnetic 5d moments in r²SCAN; another order or stacking of that metal may lie slightly lower) and hcp Tl.", "Learned potentials relaxed some other structures of this formula and put them higher, and DFT didn't calculate them, so one may still be lower. The nearest are in space groups P6_3/mmc and R-3m, and are estimated to lie about 15 and 20 meV per atom higher.", "The relaxed crystal is itself among the listed phases, one from the Materials Project, and the Materials Project or the COD lists a sample in its space group.", "Formation energies here have false steps from one lanthanide to the next. The energy above the hull mostly cancels these steps. These calculations overstate the lanthanides' contraction. In our r²SCAN tests against measured cells, insulators' volumes were typically 2% too large with Pr or Nd and 1 to 2% too small with Dy to Tm, against 0.5% too large with Y, La or Lu.", "No lower state came from starting with parallel or opposed spins."]}, "run_times": {"relaxation_and_ground_state": ["Our DFT code, r²SCAN single point, 8 runs: from 4 s (4 atoms, 5×5×5 k-mesh, spin-polarised) to 10 s (8 atoms, 250 k-points, spin-polarised, light settings) on 4 vCPUs (AMD EPYC), summing to 48 s.", "Our DFT code, r²SCAN relaxation, 2 runs (4 atoms, 4 steps): 6 s (500 k-points) and 10 s (2,048 k-points) on 4 vCPUs (AMD EPYC).", "Our DFT code, r²SCAN single point with band energies (4 atoms, 500 k-points, bands at 85 k-points): 7 s on 4 vCPUs (AMD EPYC)."]}}